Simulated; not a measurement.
{"formula": "Ce4NpS10", "space_group": "I4/m", "property": "Bader charges", "method": {"name": "r²SCAN, with Bader's analysis of the density", "program": "our DFT code", "known_error": "In our tests on over 100 crystals, our DFT code's and VASP's mean charges of an element differed by 0.01 e in the median, and by about 0.3 e at most, in perchlorates, where our DFT code's match a calculation with all the electrons."}, "notes": ["A Bader charge is not an oxidation state: in a salt it's usually smaller, and in an alloy it also counts how the atoms share the space.", "Our own script averages the atoms' charges, and gives any maximum of the density on a bond between two like atoms of a non-metal or metalloid to those atoms.", "The values leave out spin–orbit coupling.", "The remaining notes are on the crystal's structure and ground state.", "r²SCAN leaves the 4f electron of trivalent Ce at the Fermi level, which can make an insulator a metal. A partly filled 4f shell has several states in r²SCAN, and a calculation can end in one that is up to 0.1 eV per atom above the lowest.", "A partly filled 5f shell has several states in r²SCAN, and a calculation can end in one that is up to 0.1 eV per atom above the lowest, with another gap and another ranking of the magnetic orders.", "The ground state's moments on neptunium are the spins alone, without the orbital moments that spin–orbit coupling brings. The real moments on neptunium, and their order, may be quite different, or they may vanish.", "r²SCAN puts the filled 5f levels of neptunium too high and the empty ones too low, so the real gap may be much wider than r²SCAN's.", "With spin–orbit coupling a gap in r²SCAN is usually too narrow, so it needn't be nearer the real one than the gap without.", "r²SCAN can choose the wrong magnetic order, or give one to a crystal that really has none."], "caution": "The crystal's structure or ground state is in some doubt; see the notes after the results.", "values": {"mean_charges_e": {"Ce": 1.99, "Np": 2.08, "S": -1.0}, "mean_basin_volumes_Å3": {"Ce": 18.2, "Np": 18.6, "S": 25.9}}, "structure": {"cell": {"a": 10.35, "c": 6.546}, "sites": [["Ce", "8h", 0.2003, 0.4001, 0], ["Np", "2a", 0, 0, 0], ["S", "4d", 0, 0.5, 0.25], ["S", "16i", 0.0995, 0.1982, 0.2476]], "relaxed_in": "r²SCAN", "starting_structure": "a calculated one from the Alexandria database"}, "ground_state": {"method": "r²SCAN", "program": "our DFT code", "energy_above_hull_meV_per_atom": 46, "magnetic_order": "antiferromagnetic"}, "notes_on_the_results": {"notes": ["The remaining notes are on the crystal's structure and ground state.", "Its Ce comes out tetravalent, with no moment, which is doubtful in a compound without N, O, F or Cl: in our tests Ce was trivalent in all 30 such compounds that had a gap and a measured structure, though most of their formulas ask for that. So the real crystal, if it exists, may have moments on Ce, and then a narrower gap or none, whatever the method's usual error."]}, "run_times": {"this_property": ["Our DFT code, r²SCAN single point with Bader charges (30 atoms, 96 k-points, spin-polarised): 3.9 min on 16 vCPUs (AMD EPYC)."]}}